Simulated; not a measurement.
{"formula": "KDyP4O12", "space_group": "C2/c", "property": "orbital make-up of the electronic states", "method": {"name": "r²SCAN, with Löwdin's projections of the states", "program": "our DFT code", "known_error": "In our tests on 61 crystals, our DFT code and VASP agreed within 0.05 eV on a centre and 1 point on a share nine times in ten, but another choice of orbitals often changes a share by 10 to 60% of itself, and typically moves a centre by 0.1 eV, or by 0.3 for an early metal's d and 0.7 for a metal's p."}, "notes": ["Our DFT code projects the states on free atoms' orbitals, made orthogonal by Löwdin's method, and our own script averages over energy, so counts and shares are approximate.", "A shell's centre is the mean energy of the middle 80% of its filled states, over all its element's atoms, and its marks are the means around their 10% and 90% points. Its count includes its share of the bonds, so a formally empty shell has one too.", "Energies are from the valence-band top, and states are counted down to −12 eV, or −17 for K 3p. A shell may have gaps between its marks, so its centre is a mean and needn't be a level. Weight in a distant band can pull a mark far out, and the centre too.", "The shares of the highest filled and the lowest empty state are means over any states that are degenerate with them. Those within 0.3 eV can differ, since a flatter band nearby can outweigh that state.", "The d shell of Dy is wide enough to take in part of the neighbours' states, so its weight in the filled states can be too high.", "The remaining notes are on the crystal's structure and ground state.", "Dy is calculated as trivalent, with its 4f electrons held in the core, so their moment and levels are left out. Its PAW file is pslibrary's, regenerated with an added f projector that was set by agreement with VASP.", "The gap in r²SCAN is usually too narrow, but the 4f levels that are left out, above all Pr's and Tb's, can really lie inside a wide gap, and make the real one narrower still."], "caution": "Some of these results are doubtful; see the notes after them.", "structure": {"cell": {"a": 7.808, "b": 12.318, "c": 10.427, "beta": 111.04}, "sites": [["K", "4e", 0, 0.1838, 0.25], ["Dy", "4e", 0, 0.8808, 0.25], ["P", "8f", 0.0427, 0.3283, 0.9976], ["P", "8f", 0.2193, 0.4767, 0.4396], ["O", "8f", 0.0567, 0.2418, 0.601], ["O", "8f", 0.068, 0.4288, 0.9105], ["O", "8f", 0.0982, 0.3707, 0.4324], ["O", "8f", 0.1455, 0.0107, 0.4177], ["O", "8f", 0.2132, 0.3, 0.1146], ["O", "8f", 0.2195, 0.0284, 0.6789]], "relaxed_in": "r²SCAN", "starting_structure": "a measured one from the Crystallography Open Database"}, "values": {"filled_shells": {"K 3p": {"electrons_per_atom": 6.0, "centre_eV": -11.1, "lower_mark_eV": -11.2, "upper_mark_eV": -11.0}, "Dy 5d": {"electrons_per_atom": 1.1, "centre_eV": -3.7, "lower_mark_eV": -5.9, "upper_mark_eV": -1.2}, "P 3p": {"electrons_per_atom": 1.1, "centre_eV": -5.77, "lower_mark_eV": -10.1, "upper_mark_eV": -1.9}, "O 2p": {"electrons_per_atom": 5.0, "centre_eV": -2.89, "lower_mark_eV": -7.2, "upper_mark_eV": -0.6}}, "shares_within_0.3_eV_of_the_valence_band_top_percent": {"O 2p": 97, "P 3p": 1, "the rest": 2}, "shares_within_0.3_eV_of_the_conduction_band_bottom_percent": {"O 2p": 4, "Dy 5d": 1, "the rest": 95}, "shares_of_the_highest_filled_state_percent": {"O 2p": 97, "P 3p": 1, "the rest": 2}, "shares_of_the_lowest_empty_state_percent": {"O 2p": 3, "the rest": 97}}, "ground_state": {"method": "r²SCAN", "program": "our DFT code", "energy_above_hull_meV_per_atom": 0, "magnetic_order_without_4f_moments": "none"}, "notes_on_the_results": {"notes": ["What a shell has below the lowest energy that is counted, as in the 2s bands of N, O and F, is left out, so its count can be short. That limit may run through a band here, so the marks and centres of P 3p may depend on it.", "The highest energy at which K 3p holds most of the states is −11.03 eV, with no empty range between that and the next filled states.", "The rest of the states lies in shells that aren't named, such as most elements' outer s, or in no orbital, as between the atoms. At the conduction-band bottom it is so large that the named shells are a poor description. Most metals' empty p shells aren't projected on, so their neighbours' counts and shares take in part of that weight."]}, "run_times": {"this_property": ["Our DFT code, r²SCAN single point with density of states (36 atoms, 48 k-points, 486-point k-mesh for the density of states): 2.0 min on 16 vCPUs (AMD EPYC)."]}}